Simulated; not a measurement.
{"formula": "(H3O)2ZrF6", "space_group": "C2/c", "property": "lattice thermal conductivity", "of": {"temperature_K": 300}, "method": {"name": "the phonons' Boltzmann equation with three-phonon, four-phonon and isotope scattering, and wave-like tunnelling between branches, on forces from r²SCAN+rVV10", "program": "The DFT code, phono3py 4.13 and FourPhonon 1.3, with our own scripts for the force constants", "known_error": "Our test against measurement left out runs that failed such a check."}, "notes": ["The crystal is taken as perfectly ordered, and any mixing of its elements on one kind of site, as in a solid solution, would usually lower the conductivity, and greatly if their masses differ widely.", "An element's sites are numbered in the order in which the structure lists them.", "Wavevectors q are in the reciprocal axes of the conventional cell.", "The remaining notes are on the crystal's structure and ground state.", "The gap in r²SCAN+rVV10 is typically 20 to 30% too narrow, by our tests."], "caution": "Some of these results are doubtful; see the notes after them.", "values": {"conductivity_W_per_m_K": null}, "structure": {"cell": {"a": 6.892, "b": 12.484, "c": 6.662, "beta": 109.51}, "sites": [["Zr", "4e", 0, 0.0498, 0.25], ["O", "8f", 0.0688, 0.3227, 0.0011], ["H", "8f", 0.0846, 0.3184, 0.573], ["H", "8f", 0.1164, 0.2693, 0.1207], ["H", "8f", 0.1147, 0.3979, 0.0547], ["F", "8f", 0.0078, 0.0916, 0.5563], ["F", "8f", 0.1883, 0.1906, 0.3042], ["F", "8f", 0.2018, 0.5009, 0.1401]], "relaxed_in": "r²SCAN+rVV10", "starting_structure": "a calculated one from the Materials Project"}, "ground_state": {"method": "r²SCAN+rVV10", "program": "dft", "energy_above_hull_meV_per_atom": 0, "magnetic_order": "none"}, "notes_on_the_results": {"notes": ["The conductivity isn't settled, since much of the heat would pass by tunnelling between modes, which this method overestimates in a crystal of weakly bound layers, chains or molecules.", "The solution itself came to 1.82 W/(m K), as a mean over directions. That and the figures below may be far off, and count as no values. The force constants were fitted to the forces in 70 randomly displaced supercells, with Born charges found by perturbation theory with r²SCAN.", "By direction, the solution came to 1.64 W/(m K) along a, 1.53 along b and 1.97 along c, and its principal values are 1.46, 1.53 and 2.45. The lowest lies 25° from a. The lowest isn't settled, since much of it is tunnelling between modes, which this method overestimates across weakly bound layers or chains. The middle principal value, 1.53, may be too high, since 48% of it is tunnelling between modes, which this method overestimates across weakly bound chains or molecules.", "The heat capacity is 2.61 MJ/(m³ K). In displacements as large as classical thermal motion's, the cubic forces are 21% of the harmonic ones. The strongest bonds set that figure, which says little of a loosely held atom. Over all the modes, most of which carry little heat, the phonons' widths are on average 6.3% of their frequencies, and would be 3.9% without four-phonon scattering. Four-phonon collisions make 22% of the scattering of those that carry the heat.", "Half of the heat is carried by phonons below 46 cm⁻¹, and nine tenths below 286, in a spectrum that reaches 3130 and whose widest gap runs from 1690 to 2754. Half is carried by free paths of over 12 nm, in modes that hold 0.59% of the heat capacity. Half is carried by phonons that are faster than 2.6 km/s, and half by those that live longer than 4.1 ps. These medians follow whichever modes still carry the heat, so more scattering can raise them.", "By frequency, in steps of 50 cm⁻¹ from zero, the shares of the heat are 54, 21, 4, 3, 5, 3, 2, 2 and 1%, with 4% above 450. By branch, counted from the lowest at each wavevector, the first 6 carry 20, 29, 21, 3, 1 and 2%, and the other 84 together 25%.", "These are the 8 modes with the largest shares of the heat on this mesh of 210 wavevectors, each with its number of equivalent wavevectors, its frequency, speed and lifetime, and their joint share: branch 2 at q = (0, 0, 1/7), ×2, 25 cm⁻¹, 4.2 km/s, 15 ps, 4.9%; branch 3 at q = (0, 0, 1/7), ×2, 42 cm⁻¹, 5.0 km/s, 10 ps, 4.7%; branch 3 at q = (1/5, 0, −1/7), ×2, 42 cm⁻¹, 5.0 km/s, 7.2 ps, 4.4%; branch 3 at q = (0, 1/3, 0), ×2, 43 cm⁻¹, 4.2 km/s, 6.8 ps, 2.9%; branch 2 at q = (1/5, 0, −1/7), ×2, 31 cm⁻¹, 4.2 km/s, 6.5 ps, 2.8%; branch 1 at q = (0, 1/3, 1/7), ×4, 26 cm⁻¹, 2.4 km/s, 12 ps, 2.5%; branch 2 at q = (1/5, 0, 0), ×2, 28 cm⁻¹, 2.8 km/s, 12 ps, 2.4%; branch 2 at q = (0, 1/3, 1/7), ×4, 39 cm⁻¹, 3.1 km/s, 6.3 ps, 2.3%. The modes nearest Γ also stand for the longer waves that the mesh misses, so their shares, and those of the lowest frequencies, depend on the mesh. The four-phonon rates are sampled at random, so the lifetime and share of a mode that is scattered mostly that way can be far off.", "It would be 24% higher without four-phonon scattering, the same with one isotope of each element, and the same by relaxation times, which treat every collision as resisting the flow. Tunnelling between modes gives 36% of it, or 0.66 W/(m K), which is left out of the shares of the heat above. Our own correction for the longest sound waves, which phono3py's mesh samples poorly, gives 12% of the conductivity. In grains of 100 nm, whose walls scatter every phonon, it is 1.63 W/(m K), or 90% as much. That includes 0.66 W/(m K) of tunnelling, which was calculated again with the walls' scattering added to the modes' widths. Of the heat in those grains, tunnelling aside, half is carried below 51 cm⁻¹ and nine tenths below 325, and the lowest three branches carry 64%. Tunnelling isn't calculated again for the mean values without four-phonon scattering and with one isotope of each element, but is held at 0.66 W/(m K).", "By the fitted force constants, the lowest optical mode at Γ is 74 cm⁻¹, with 96% of its kinetic energy on F (63% on F3 and 30% on F1); and the lowest mode of the waves that double the cell, at q = (1/2, 1/2, 0), is 35 cm⁻¹, moving the atoms mostly along c, with 48% of its kinetic energy on F (19% on F3 and 18% on F1) and 45% on Zr. Under 40 cm⁻¹ the fit can be off by tens of cm⁻¹, and can hide a weak instability. A mode can be low because its atoms are heavy, so these shares needn't show which atom is held most loosely.", "At 300 K its phonons are strongly damped. Heat then also shifts their frequencies, which is left out, and can change the value by a third or more. The widths and the four-phonon share may be too high, and the conductivity too low, since the crystal has stiff bonds, with phonons up to 3130 cm⁻¹, and where such bonds swing, as in a molecular ion, this method can overstate four-phonon scattering. Hydrogen's zero-point motion is large, and its effect on the force constants is left out. In our test, r²SCAN gave LiH 1.5 times its measured conductivity, and NaH 3 times a pressed pellet's.", "A separate calculation of its harmonic spectrum, by frozen waves, found no imaginary mode at its own wavevectors."]}, "run_times": {"this_property": ["Drawing of randomly displaced supercells: 4 s on 4 vCPUs (AMD EPYC).", "r²SCAN+rVV10 single point, 72 runs: from 6 s (90 atoms, 4 k-points) to 21 s (150 atoms, 2×2×2 k-mesh) on 16 vCPUs (AMD EPYC), summing to 12 min.", "r²SCAN+rVV10 single point, 2 runs (90 atoms, 2 k-points): 10 to 11 s each on 4 vCPUs (AMD EPYC).", "r²SCAN DFPT permittivity and Born charges with their ground state (30 atoms, 36 k-points, further k-points of its own for the field's response): 14 s on 16 vCPUs (AMD EPYC).", "phono3py and FourPhonon, phonon Boltzmann transport with three-phonon scattering and randomly sampled four-phonon processes, after a fit of force constants to given forces (30 atoms, 210 three-phonon q-points): 10 min on 16 vCPUs (Intel Xeon).", "Together these used 5.9 vCPU-hours."]}}